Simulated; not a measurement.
{"subject": "Segregation of Ti in place of Sc to the coincidence interface of Al3Sc(111) with Ti(0001)", "series": ["Guests in place of Sc at the coincidence interface of Al3Sc(111) with Ti(0001), in which the guest changes", "Ti in place of Sc at the interfaces of Al3Sc (L12), in which the other material or the faces that meet changes"], "method": "Plane-wave PAW r²SCAN, at a cutoff of 360 eV, with no spin–orbit coupling, zero-point energy or entropy. The periodic cell has 120 sites and one guest for every 0.87 nm² of the interface, 10.0 Å from its images. Its size is fixed, and its second interface, whose atoms are held, is 14.2 Å away across the Al3Sc. The learned potential PET-MAD proposed forms at the interface from 20 starts. r²SCAN relaxed 2 of those forms, mostly the likeliest to be lowest. The perfect crystal, in a cell of 108 sites, was searched likewise. Throughout, the perfect crystal included, the guest replaces one Sc atom. It may prefer another sort of site, which isn't compared here. A guest beside a vacancy wasn't tried, and a large one may lie lower there. Nor was it tried on the sites of the Ti or inside that, where it may lie lower. Relaxations ran to 0.015 eV/Å, looser than the program's default, on 4 k-points with a Gaussian smearing of 0.25 eV. Each energy is a single point on 27 k-points, at a smearing of 0.15 eV, with a search for lower electronic states, extrapolated to no smearing. In those the program solves a few k-points and interpolates to the rest, which isn't its default, and the search's trials take a coarser mesh. The other cells' meshes are about as dense. The other methods are such single points on r²SCAN's lowest structures, scaled to their own volume of Al3Sc: PBEsol (330 eV, lengths × 0.9961) and RPBE (330 eV, lengths × 1.0128). Neighbours are an element's atoms up to 1.25 times as far as its nearest. A Bader charge is left out where the program warned that the basins are ill-defined. A segregation energy is a form's energy less that of the guest's lowest form in the perfect crystal, so a negative one means that the interface binds it. Whether the guest would dissolve or precipitate isn't tested.", "known_errors": "In our tests on 6 cases at interfaces, twice the area moved the lowest segregation energy by 0.04 eV on average (8% of the mean size, and at most 0.11 eV), and the change in the work of separation by 0.07 eV on average (8% of the mean size, and at most 0.18 eV). Harder searches on other potentials found a form over 0.05 eV lower, in the bulk or at the interface, in none of 20 random cases, and on the faces in 4 of 20. None of those tests had a compound wire or SiO2. ", "lab_check": "Too few measurements could be compared to pass or fail our segregation energies at interfaces. Against the only one, a loosely measured enthalpy at Al's interface with Al₂O₃, r²SCAN bound the guest too weakly, by 57% of the measured size.", "clean_interface": {"method": "r²SCAN", "surface_cells_of_wire_and_partner": [1, 4], "angle_between_their_shortest_lattice_vectors_deg": 0.0, "wire_strain_percent": 0, "partner_principal_strains_percent": [-1.6, -1.6], "wire_thickness_A": 14.2, "partner_thickness_A": 9.5, "wire_atoms_in_a_full_layer": 12, "wire_atoms_added_at_the_interface": 0, "wires_outer_layers": [{"atoms": 12, "spacing_from_the_partners_first_layer_A": 2.37}], "pairs_across_the_interface": {"Al-Ti": {"shortest_A": 2.79, "within_3.37_A": {"pairs_per_nm2": 31.1, "mean_A": 2.86}}, "Sc-Ti": {"shortest_A": 3.02, "within_3.96_A": {"pairs_per_nm2": 10.4, "mean_A": 3.02}}}, "work_of_separation_J_m2": 3.39, "work_of_parting_one_layer_within_the_wire_J_m2": 2.6, "found_by": "learned potentials' searches over translations and the number of the wire's formula units, with the lowest forms relaxed in r²SCAN. The orientation and termination were chosen, and the interface was kept sharp."}, "in_the_perfect_crystal": [{"form": "in place of Sc", "r²SCAN": {"site_without_the_guest": {"neighbours": "12 Al at a mean 2.89 Å", "Voronoi_volume_A3": 17.1}, "guest_to_neighbours_A": {"Al": [2.85, 2.85, 2.85, 2.85, 2.85, 2.85, 2.85, 2.85, 2.85, 2.85, 2.85, 2.85]}, "guest_Voronoi_volume_A3": 16.4, "largest_move_of_the_host_A": 0.04, "guest_Bader_charge_e": 0.94, "guest_Hirshfeld_moment_muB": 0.0}, "PBEsol": {"guest_Hirshfeld_moment_muB": 0.0}, "RPBE": {"guest_Hirshfeld_moment_muB": 0.0}}], "at_the_interface": [{"form": "in place of Sc, 1.3 Å from the plane", "such_places_per_nm2": 3.46, "r²SCAN": {"site_without_the_guest": {"neighbours": "9 Al at a mean 2.87 Å and 3 Ti at a mean 3.02 Å", "Voronoi_volume_A3": 17.4}, "guest_to_neighbours_A": {"Al": [2.78, 2.78, 2.79, 2.85, 2.85, 2.85, 2.85, 2.85, 2.85], "Ti": [2.99, 2.99, 2.99]}, "guest_Voronoi_volume_A3": 16.7, "largest_move_of_the_host_A": 0.05, "guest_Hirshfeld_moment_muB": 0.0, "segregation_energy_eV": -0.34}, "PBEsol": {"guest_Hirshfeld_moment_muB": 0.0}, "RPBE": {"guest_Hirshfeld_moment_muB": 0.0}}, {"form": "in place of Sc, 3.6 Å from the plane", "such_places_per_nm2": 3.46, "r²SCAN": {"site_without_the_guest": {"neighbours": "12 Al at a mean 2.91 Å", "Voronoi_volume_A3": 17.5}, "guest_to_neighbours_A": {"Al": [2.83, 2.83, 2.83, 2.85, 2.85, 2.85, 2.85, 2.85, 2.85, 2.95, 2.95, 2.95]}, "guest_Voronoi_volume_A3": 16.7, "largest_move_of_the_host_A": 0.06, "guest_Hirshfeld_moment_muB": 0.0, "segregation_energy_eV": -0.05}}], "lowest_form": {"segregation_energy_eV": {"r²SCAN": -0.34, "PBEsol": -0.31, "RPBE": -0.31}, "agreement": "The methods agree on the sign. In r²SCAN, PBEsol and RPBE the interface binds the guest. They span 0.03 eV, or 9% of the largest."}, "cohesion": {"method": "The cell is parted between its two materials by 13 Å of vacuum, with a dipole correction, and relaxed. The change in the work of separation is the guest's energy on the faces less that in its lowest form at the interface (Rice and Wang's measure), so a positive one strengthens it and a negative one embrittles it. This is ideal brittle parting, with no plasticity, and it matters only as far as the guest gathers there. r²SCAN relaxed 3 of the potential's forms on the faces. The two materials stay joined at the cell's second interface.", "lab_check": "This sort missed its lab check, of the sign of a guest's effect on adhesion. With the guest in the lowest form that counted on either face, r²SCAN (in some cases r²SCAN+rVV10) had the right sign in 12 of 13 cases where it lowers a measured adhesion, and in 6 of 11 where it raises one (3 of 11 before we found values on oxides' faces unsound, and stopped counting them). With the guest kept on the wire's face those were 9 of 13 and 9 of 11. Most of the measurements are loose, and a bare face can be far more reactive than a real one.", "doubts": ["Some of these results are doubtful; see the notes after them."], "with_the_guest_on_the_face_of_the_wire": {"form": "in place of Sc, 0.4 Å beneath the outermost plane of the face of Al3Sc, though open to the vacuum", "r²SCAN": {"site_without_the_guest": {"neighbours": "9 Al at a mean 2.88 Å"}, "guest_to_neighbours_A": {"Al": [2.69, 2.69, 2.69, 2.85, 2.85, 2.85, 2.85, 2.85, 2.85]}, "largest_move_of_the_host_A": 0.09, "guest_Bader_charge_e": 0.94, "guest_Hirshfeld_moment_muB": 0.0, "change_in_work_function_eV": 0.01, "segregation_energy_eV": -0.23}, "PBEsol": {"guest_Hirshfeld_moment_muB": 0.0}, "RPBE": {"guest_Hirshfeld_moment_muB": 0.0}, "change_in_work_of_separation_eV_per_guest": {"r²SCAN": 0.11, "PBEsol": 0.09, "RPBE": 0.12}, "at_this_coverage": {"r²SCAN": {"J_m2": 0.02, "percent_of_the_clean_work": 0.6}}, "agreement": "The methods agree on the sign. In r²SCAN, PBEsol and RPBE it raises the work of separation of the interface. They span 0.03 eV, or 25% of the largest."}, "with_the_guest_on_the_face_of_the_other_material": {"form": "1.9 Å beyond the outermost plane of the face of Ti, with one Sc site left empty on the other face", "r²SCAN": {"site_without_the_guest": {"neighbours": "9 Al at a mean 2.88 Å"}, "guest_to_neighbours_A": {"Ti": [2.31]}, "largest_move_of_the_host_A": 0.39, "guest_Hirshfeld_moment_muB": 1.51, "change_in_work_function_eV": -0.5, "segregation_energy_eV": 2.99}, "PBEsol": {"guest_Hirshfeld_moment_muB": 1.31}, "RPBE": {"guest_Hirshfeld_moment_muB": 1.5}, "change_in_work_of_separation_eV_per_guest": {"r²SCAN": 3.32, "PBEsol": 3.25, "RPBE": 3.16}, "at_this_coverage": {"r²SCAN": {"J_m2": 0.61, "percent_of_the_clean_work": 18.1}}, "agreement": "The methods agree on the sign. In r²SCAN, PBEsol and RPBE it raises the work of this parting, which isn't the easiest. They span 0.16 eV, or 5% of the largest."}, "notes_on_the_results": {"doubts": ["In r²SCAN, PBEsol and RPBE, on the faces, the cell without the guest is magnetic, and the guest can change its moments.", "The clean Al3Sc parts more easily within itself, so this isn't where the joint would break, and its own atoms may also gain by staying on the other face."]}}, "structure": {"about": "The lowest form at the interface, relaxed in r²SCAN, in Å, from the guest outwards. The interface is normal to z.", "cell": [[8.669, 5.005, 0.0], [-8.669, 5.005, 0.0], [-2.89, 1.668, 23.633]], "atoms": "Ti 0.00 0.00 0.00; Al 1.44 -0.83 -2.23; Al -1.45 -0.83 -2.23; Al 0.00 1.67 -2.23; Al 2.85 -0.04 0.15; Al 1.39 2.49 0.15; Al -1.39 2.49 0.15; Al 1.46 -2.45 0.15; Al -2.85 -0.04 0.15; Al -1.46 -2.45 0.15; Ti 0.00 1.67 2.49; Ti 1.44 -0.83 2.49; Ti -1.44 -0.83 2.49; Sc 2.89 1.67 -2.27; Sc 0.00 -3.34 -2.27; Sc -2.89 1.67 -2.27; Ti 2.90 1.67 2.34; Ti -2.91 1.67 2.34; Ti 0.00 -3.35 2.34; Al 1.44 0.83 -4.63; Al 0.00 -1.67 -4.63; Al -1.45 0.83 -4.63; Al 2.88 -3.31 -2.24; Al -2.89 -3.31 -2.24; Al 4.31 -0.84 -2.24; Al 1.42 4.15 -2.24; Al -4.31 -0.84 -2.24; Al 4.27 -2.47 0.15; Al 0.00 4.93 0.15; Al -4.27 -2.47 0.15; Ti 1.47 0.85 4.73; Ti -1.47 0.85 4.73; Ti 0.00 -1.70 4.73; Ti 1.43 4.15 2.54; Ti 4.31 -0.83 2.54; Ti -1.43 4.15 2.54; Ti -2.88 -3.32 2.54; Ti -4.31 -0.83 2.54; Sc 2.88 -1.66 -4.61; Sc 0.00 3.33 -4.61; Sc -2.89 -1.66 -4.61; Sc 5.78 0.00 0.04; Sc -5.78 0.00 0.04; Ti 2.88 -1.66 4.86; Ti -2.88 -1.66 4.86; Ti 0.00 3.32 4.86; Al 4.33 0.84 -4.64; Al 2.89 3.33 -4.64; Al 1.44 -4.17 -4.64; Al -4.34 0.84 -4.64; Ti 4.31 0.85 4.75; Ti 2.90 3.31 4.75; Ti -2.90 3.31 4.75; Ti -1.42 -4.16 4.76; Ti -4.32 0.85 4.76; Ti -5.79 1.69 2.54; Sc 0.00 0.00 -7.02; Ti -1.47 -0.85 7.22; Ti 0.00 1.69 7.22; Ti 1.47 -0.85 7.23; Al 2.89 0.00 -6.99; Al 1.44 2.50 -6.99; Al 1.44 -2.50 -6.99; Al -1.45 2.50 -6.99; Al -1.45 -2.50 -6.99; Al -2.89 0.00 -6.99; Al 5.78 -1.67 -4.64; Al 7.24 -0.85 -2.24; Ti 2.88 1.66 7.12; Ti -2.89 1.66 7.12; Ti 0.00 -3.34 7.12; Ti 1.42 4.15 7.23; Ti 4.31 -0.85 7.23; Ti -1.42 4.15 7.23; Ti -2.89 -3.31 7.23; Ti -4.31 -0.85 7.23; Al 4.33 2.50 -6.99; Al 0.00 -5.00 -6.99; Al 4.33 -2.50 -6.99; Al 7.22 0.83 -4.64; Ti -7.25 0.84 4.75; Sc 5.78 0.00 -7.02; Sc -5.78 0.00 -7.02; Ti -5.78 1.70 7.23; Al 1.42 -0.82 -9.39; Al -1.43 -0.83 -9.39; Al 0.00 1.65 -9.39; Ti 1.45 0.84 9.45; Ti 0.00 -1.68 9.45; Ti -1.46 0.84 9.45; Sc 2.89 1.67 -9.36; Sc 0.00 -3.34 -9.36; Sc -2.89 1.67 -9.36; Ti 2.89 -1.67 9.65; Ti 0.00 3.34 9.65; Ti -2.89 -1.67 9.65; Al 4.35 -0.82 -9.39; Al 2.89 -3.36 -9.39; Al -4.35 -0.82 -9.39; Ti 4.32 0.84 9.45; Ti 2.89 3.32 9.45; Ti -1.44 -4.16 9.45; Ti -2.89 3.32 9.45; Ti -4.33 0.84 9.45; Al 5.78 1.65 -9.39; Al 7.20 -0.82 -9.39; Al -7.21 -0.82 -9.39; Al 1.39 0.81 -11.79; Al 0.00 -1.61 -11.79; Al -1.40 0.81 -11.79; Ti -7.24 0.84 9.45; Sc 2.89 -1.67 -11.68; Sc 0.00 3.34 -11.68; Sc -2.89 -1.67 -11.68; Al 4.38 0.81 -11.79; Al 1.49 -4.20 -11.79; Al -4.38 0.81 -11.79; Al 5.78 -1.61 -11.79; Al -5.78 -1.61 -11.79; Al 7.17 0.81 -11.79"}, "run_times": ["relaxations with the learned potential PET-MAD, which propose the guest's sites, 3 runs (108 to 120 atoms): 76 to 97 s each on 16 vCPUs (AMD EPYC, Intel Xeon).", "r²SCAN relaxation, 11 runs (108 to 120 atoms): 44 to 1,464 s each on 8 vCPUs (AMD EPYC, Intel Xeon).", "r²SCAN single point, with a search for lower electronic states, in the DFT code, 5 runs (108 to 120 atoms): 219 to 1,681 s each on 8 vCPUs (AMD EPYC).", "PBEsol stresses of the perfect crystal, for its lattice, in the DFT code (4 atoms): 5 s on 16 vCPUs (AMD EPYC).", "PBEsol single point, with a search for lower electronic states, in the DFT code, 4 runs (108 to 120 atoms): 105 to 501 s each on 8 vCPUs (AMD EPYC, Intel Xeon).", "RPBE stresses of the perfect crystal, for its lattice, in the DFT code (4 atoms): 5 s on 16 vCPUs (AMD EPYC).", "RPBE single point, with a search for lower electronic states, in the DFT code, 4 runs (108 to 120 atoms): 114 to 437 s each on 8 vCPUs (AMD EPYC).", "r²SCAN single point, with a search for lower electronic states, in the DFT code, 4 runs (120 atoms): 1,505 to 4,074 s each on 16 vCPUs (AMD EPYC, Intel Xeon).", "r²SCAN relaxation, in which at least one calculation stopped for want of memory: 2,613 s on 8 vCPUs (AMD EPYC 9755).", "r²SCAN relaxation (120 atoms): 573 s on 16 vCPUs (Intel Xeon).", "r²SCAN single point, with a search for lower electronic states, in the DFT code (120 atoms): 119 s on one H100.", "PBEsol single point, with a search for lower electronic states, in the DFT code, 2 runs (120 atoms): 51 to 55 s each on one H100.", "PBEsol single point, with a search for lower electronic states, in the DFT code (120 atoms): 39 s on one H200.", "RPBE single point, with a search for lower electronic states, in the DFT code, 2 runs (120 atoms): 42 to 54 s each on one H100.", "RPBE single point, with a search for lower electronic states, in the DFT code (120 atoms): 40 s on one H200."]}